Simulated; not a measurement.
{"formula": "CaMg2", "space_group": "P6_3/mmc", "property": "a structure, formation energy and energy above competing phases from up to four learned potentials", "method": {"name": "a look by learned potentials, starting from the crystal as relaxed in r²SCAN", "program": "UPET 0.3.1; MACE 0.3.16; ASE 3.30", "run_in": "the learned potential PET-MAD", "as_run": ["Learned potentials relaxed the crystal again, with its symmetry kept, so the structure and all values here come from their relaxations and not from DFT's. They give no moments and no gap. This is PET-MAD's structure."], "in_general": "Up to four learned potentials, and not DFT, relax the crystal, its elements and its likeliest competing phases: PET-MAD 1.6 and PET-OMATPES, which learned r²SCAN, and PET-OMat and MACE-MPA-0, which learned PBE. The first that suits it gives the values. None has dispersion or tells magnetic orders apart. For nine in ten dense, nonmagnetic crystals, volume was within 1% of r²SCAN's, and energy above competing phases within 25 meV per atom. ASE relaxes each structure, and our own scripts compare their energies. A gas is taken as a solid, with a fixed correction to r²SCAN's gas in the potentials that learned that functional."}, "notes": ["potential | learned from | space group | volume (Å³ per atom) | formation energy (eV per atom) | height above the lowest mixture (meV per atom) | height above the formula's lowest other listed structure (meV per atom)", "Fixed settings of the potentials' relaxations of a crystal and its competing phases, unless a run says otherwise: BFGS moves the atoms and the cell together, in steps of up to 0.15 Å, until the forces are under 0.003 eV/Å or ten energies in a row lie within 0.04 meV per atom. It stops after 300 steps, or fewer in a cell of over 20 atoms, and has then settled only if its energy moved by under 2 meV per atom in the last fifth of those steps."], "structure": {"cell": {"a": 6.232, "c": 10.083}, "sites": [["Ca", "4f", "1/3", "2/3", 0.0619], ["Mg", "2a", 0, 0, 0], ["Mg", "6h", 0.8315, 0.663, 0.25]], "relaxed_in": "r²SCAN", "starting_structure": "a measured one from the Crystallography Open Database"}, "values": {"volume_in_a_learned_potential_at_its_own_relaxed_structure_in_Å³_per_atom": 28.72, "formation_energy_in_a_learned_potential_at_its_own_relaxed_structures_in_eV_per_atom": -0.142, "energy_above_competing_phases_in_a_learned_potential_at_its_own_relaxed_structures_in_meV_per_atom": -52}, "notes_on_the_results": {"notes": ["Learned potentials relaxed the crystal again, with its symmetry kept, so the structure and all values here come from their relaxations and not from DFT's. They give no moments and no gap. This is PET-MAD's structure.", "Relaxed CaMg₂: space group P6_3/mmc, 12 atoms in the primitive cell, 28.72 Å³ per atom, 1.71 g/cm³", "{\"group\": \"P6_3/mmc\", \"cell\": {\"a\": 6.252, \"c\": 10.181}, \"sites\": [[\"Ca\", \"4f\", \"1/3\", \"2/3\", 0.062], [\"Mg\", \"2a\", 0, 0, 0], [\"Mg\", \"6h\", 0.8324, 0.6648, 0.25]]}", "Neighbours: Ca has 12 Mg (3 at 3.65, 3 at 3.66 and 6 at 3.67 Å) and 4 Ca (3 at 3.82 and 1 at 3.83 Å). Mg1 has 6 Mg at 3.13 Å and 6 Ca at 3.66 Å [icosahedron]. Mg2 has 6 Mg (2 at 3.11, 2 at 3.13 and 2 at 3.14 Å) and 6 Ca (2 at 3.65 and 4 at 3.67 Å) [icosahedron].", "PET-MAD | r²SCAN | P6_3/mmc | 28.72 | −0.142 | −52 | −2", "PET-OMATPES | r²SCAN | P6_3/mmc | 28.21 | −0.120 | −47 | −4", "PET-OMat | PBE | P6_3/mmc | 28.22 | −0.113 | −47 | −2", "MACE-MPA-0 | PBE | P6_3/mmc | 28.38 | −0.115 | −39 | −4", "Each potential's energies are on its own scale. It relaxed the elements too, and the listed phases that were likeliest to compete: 16 compounds of other formulas and 2 other structures of this formula. In PET-MAD the energy above these competing phases is −52 meV per atom, which is the height above the mixture. The crystal lies within 5 meV per atom of the lowest other listed structure in that potential, which counts as a tie.", "In PET-MAD and PET-OMat, the lowest mixture is 50% Ca₆Mg₂₃ (structure by analogy, space group Fm-3m) and 50% Ca₆Mg₇ (from Alexandria, space group R-3m), by atoms. In PET-OMATPES and MACE-MPA-0, it is 57% Ca₆Mg₂₃ (structure by analogy, space group Fm-3m) and 43% CaMg (from the Materials Project, space group Pm-3m), by atoms. In each potential, the formula's lowest other listed structure is CaMg₂ (from the Materials Project, space group Fd-3m).", "Relaxing the crystal took 17 steps in PET-MAD, 12 steps in PET-OMATPES (from PET-MAD's result), 14 steps in PET-OMat and 8 steps in MACE-MPA-0."]}, "run_times": {"this_calculation": ["The learned potentials MACE-MPA-0, PET-MAD, PET-OMat and PET-OMATPES, relaxation in each, 23 runs: from 15 s (6 atoms) to 37 s (1 atom) on 4 vCPUs (AMD EPYC), summing to 10 min."]}}